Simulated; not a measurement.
{"guest": "Mg", "face": "Pd(111)", "about": "Mg in place of Pd, from the face inwards. That bears on whether it gathers at the face of a growing film of Pd, or is buried in it.", "method": "Plane-wave PAW DFT in VASP 6.6.1, with its usual datasets at 450 eV. rev-vdW-DF2 made the structures, from the proposals of the learned potential PET-MAD. RPBE, BEEF-vdW and r²SCAN+rVV10 are single points on those, with all lengths scaled to each one's own lattice. The face is an ideal one, in a small cell with no other defect, and energies are electronic unless they say otherwise. The slab is Pd54, 11.3 Å thick with its lowest 18 atoms held, in a cell of 0.60 nm² by 24.8 Å. Its k-mesh is 3×3 for structures and 4×4 shifted for energies, which are extrapolated from a Gaussian smearing of 0.2 eV, and have a dipole correction. The slab's runs have no spin, and each state was tested for a magnet from one start in rev-vdW-DF2. Against rev-vdW-DF2's, lengths are +1.8% in RPBE, +1.8% in BEEF-vdW, -0.3% in r²SCAN+rVV10. The guest is counted from solid Mg, and the atom that it replaces from solid Pd.", "search": "One Pd atom was replaced in each of 3 of its planes. At each site, PET-MAD relaxed 32 starts up to 1.5 Å off the site, and DFT the lowest one or two that stayed within 2.4 Å of it and left the other atoms on theirs. Any structure in which whole planes of the film had slid was set aside, even if lower, since these values are for the unfaulted film. The guest may be lower between the atoms, on top of the face, or where a neighbour has filled the site, none of which is sought here, and nor is any barrier.", "known_errors": ["Our check against measurements, mostly quoted ones, had only lone atoms in pure metals, with no halogen and only two on a lattice site. It added the interstitials' zero-point energies. For the deepest H's energy against the enthalpy of solution in the bulk, in 14 cases (H), rev-vdW-DF2 was off by a mean 0.11 eV (24% of their mean size), and by 21% in the changes between them, which met our mark. The first figure is 42% in RPBE, 52% in BEEF-vdW and 23% in r²SCAN+rVV10. For the face's state against the deepest, beside the enthalpy of segregation, in 15 cases (C, S, Si and H), rev-vdW-DF2 was off by a mean 0.29 eV (23% of their mean size), and by 56% in the changes between them, which missed our mark. The first figure is 25% in RPBE, 25% in BEEF-vdW and 30% in r²SCAN+rVV10. Those on a lattice site were off by 0.70 eV (50%) and 0.75 eV (79%), against measurements that we had marked beforehand as weak.", "In random samples, the differences between a case's states and tops moved by a mean 0.01 eV (1% of their mean size) and at most 0.10 eV, in 174 cases, with two more k-points each way in rev-vdW-DF2. Lone atoms' formation energies then moved by a mean 0.01 eV (1% of their mean size) and at most 0.14 eV, in 171 cases. The Bader charges' grid wasn't tested.", "Our DFT code, a second code with its own datasets, differed on the energies between states and tops by a mean 0.02 eV (1% of their mean size) and at most 0.14 eV, in 122 cases, and in r²SCAN+rVV10 by a mean 0.02 eV (1% of their mean size) and at most 0.15 eV, in 122 cases. It didn't repeat the formation energies.", "On lattice sites, a larger slab moved those differences in rev-vdW-DF2 by a mean 0.11 eV (13% of their mean size) and at most 0.53 eV, in 18 cases, and the formation energies by a mean 0.09 eV (5% of their mean size) and at most 0.59 eV, in 20 cases.", "Between the atoms, a larger slab moved those differences in rev-vdW-DF2 by a mean 0.08 eV (4% of their mean size) and at most 0.37 eV, in 9 cases, and the formation energies by a mean 0.05 eV (4% of their mean size) and at most 0.20 eV, in 9 cases.", "With three times the starts, on the same potential, 1 of 119 states and 1 of 15 tops were new or over 0.05 eV lower."], "sites": [{"site_under_the_outermost_atoms_Å": 0.0, "the_guest_lies": "in the site", "formation_energy_eV": {"rev-vdW-DF2": -2.22, "RPBE": -2.0, "BEEF-vdW": -2.1, "r²SCAN+rVV10": -2.19, "range": "0.22 eV, 10% of their mean size", "signs": "agree"}, "energy_over_that_at_4.5_Å_eV": {"rev-vdW-DF2": -0.04, "RPBE": 0.14, "BEEF-vdW": 0.08, "r²SCAN+rVV10": -0.02, "range": "0.18 eV, of values near zero", "signs": "differ"}, "in_rev-vdW-DF2": {"move_off_the_site_Å": 0.09, "height_over_the_clean_face's_outermost_atoms_Å": 0.09, "nearest_neighbours_Å": {"Pd": [2.76, 2.76, 2.76, 2.76, 2.76, 2.76, 2.81, 2.81, 2.81]}, "bader_charge_e": 1.48, "largest_move_of_a_film_atom_Å": 0.04, "it_and_its_neighbours_Å": "Mg 0.00 0.00 0.09; Pd -1.38 -2.39 0.00; Pd -2.76 0.00 0.00; Pd -1.38 2.39 0.00; Pd 1.38 -2.39 0.00; Pd 2.76 0.00 0.00; Pd 1.38 2.39 0.00; Pd 1.38 0.79 -2.23; Pd -1.38 0.79 -2.23; Pd 0.00 -1.59 -2.23"}}, {"site_under_the_outermost_atoms_Å": 2.3, "the_guest_lies": "in the site", "formation_energy_eV": {"rev-vdW-DF2": -2.35, "RPBE": -2.31, "BEEF-vdW": -2.34, "r²SCAN+rVV10": -2.35, "range": "0.04 eV, 2% of their mean size", "signs": "agree"}, "energy_over_that_at_4.5_Å_eV": {"rev-vdW-DF2": -0.18, "RPBE": -0.17, "BEEF-vdW": -0.16, "r²SCAN+rVV10": -0.19, "range": "0.03 eV, 17% of their mean size", "signs": "agree"}, "in_rev-vdW-DF2": {"move_off_the_site_Å": 0.07, "height_over_the_clean_face's_outermost_atoms_Å": -2.2, "nearest_neighbours_Å": {"Pd": [2.72, 2.72, 2.72, 2.75, 2.75, 2.75, 2.75, 2.75, 2.75, 2.79, 2.79, 2.79]}, "bader_charge_e": 1.55, "largest_move_of_a_film_atom_Å": 0.02, "it_and_its_neighbours_Å": "Mg 0.00 0.00 -2.20; Pd -1.38 -0.80 0.02; Pd 1.38 -0.80 0.01; Pd 0.00 1.59 0.02; Pd -1.37 -2.38 -2.26; Pd 1.37 -2.38 -2.26; Pd -2.75 0.00 -2.26; Pd 1.37 2.38 -2.26; Pd 2.75 0.00 -2.26; Pd -1.37 2.38 -2.26; Pd 1.37 0.79 -4.49; Pd 0.00 -1.59 -4.49; Pd -1.37 0.79 -4.49"}}, {"site_under_the_outermost_atoms_Å": 4.5, "the_guest_lies": "in the site", "formation_energy_eV": {"rev-vdW-DF2": -2.17, "RPBE": -2.15, "BEEF-vdW": -2.19, "r²SCAN+rVV10": -2.17, "range": "0.04 eV, 2% of their mean size", "signs": "agree"}, "in_rev-vdW-DF2": {"move_off_the_site_Å": 0.01, "height_over_the_clean_face's_outermost_atoms_Å": -4.5, "nearest_neighbours_Å": {"Pd": [2.75, 2.75, 2.75, 2.75, 2.75, 2.75, 2.75, 2.75, 2.75, 2.76, 2.76, 2.76]}, "bader_charge_e": 1.54, "largest_move_of_a_film_atom_Å": 0.03, "it_and_its_neighbours_Å": "Mg 0.00 0.00 -4.50; Pd 1.38 -0.80 -2.26; Pd -1.38 -0.80 -2.26; Pd 0.00 1.60 -2.26; Pd 2.75 0.00 -4.50; Pd 1.37 -2.38 -4.50; Pd -1.38 -2.38 -4.50; Pd 1.37 2.38 -4.50; Pd -1.38 2.38 -4.50; Pd -2.75 0.00 -4.50; Pd 0.00 -1.59 -6.75; Pd 1.38 0.80 -6.75; Pd -1.38 0.80 -6.75"}}], "run_times": ["rev-vdW-DF2 single points on a crystal at several volumes in VASP, 2 runs (1 to 2 atoms): 374 to 495 s each on 16 vCPUs (AMD EPYC).", "RPBE single points on a crystal at several volumes in VASP, 2 runs (1 to 2 atoms): 25 to 32 s each on 16 vCPUs (AMD EPYC).", "BEEF-vdW single points on a crystal at several volumes in VASP, 2 runs (1 to 2 atoms): 225 to 449 s each on 16 vCPUs (AMD EPYC, Intel Xeon).", "r²SCAN+rVV10 single points on a crystal at several volumes in VASP, 2 runs (1 to 2 atoms): 84 to 168 s each on 16 vCPUs (AMD EPYC).", "a search with the learned potential PET-MAD, 4 runs (54 atoms): 36 to 56 s each on 16 vCPUs (AMD EPYC).", "rev-vdW-DF2 relaxation of a slab in VASP, with the learned potential PET-MAD choosing the steps, 5 runs (54 atoms): 454 to 777 s each on 16 vCPUs (AMD EPYC, Intel Xeon).", "rev-vdW-DF2 single point on a slab in VASP, with Bader's charges by critic2, 4 runs (54 atoms): 634 to 975 s each on 16 vCPUs (AMD EPYC, Intel Xeon).", "RPBE, BEEF-vdW and r²SCAN+rVV10 single points on a slab in VASP, 4 runs (54 atoms): 1,892 to 4,755 s each on 16 vCPUs (AMD EPYC).", "rev-vdW-DF2 test for spin in VASP, 4 runs (54 atoms): 1,573 to 2,542 s each on 16 vCPUs (AMD EPYC, Intel Xeon)."]}